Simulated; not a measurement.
{"formula": "V3O7", "space_group": "I4/mmm", "property": "magnetic ground state among collinear orders", "method": {"name": "r²SCAN+U (U = 1 eV on V)", "program": "dft", "known_error": "On oxides and halides with a U in our tests, it told rightly whether a magnet has a net moment or is an antiferromagnet in 158 of 184, missed measured ordered moments by 0.3 μB on average, and gave an order to 10 of 11 that really have none. Its competing phases and elements may have used any of our builds. Put on one zero, their energies agreed within 0.13 meV per atom in nine of ten, but about one magnetic run in fifty ended in another state."}, "notes": ["The moments are spins alone, and a site's is that within a sphere whose radius is about 0.4 of its atom's shortest bond.", "A label such as V1 counts that element's sites, in the structure's order.", "The polarisation is averaged over about 0.1 eV.", "A U can give moments to a compound with one d electron that really has none, as it does the metal SrVO₃, and VO₂, whose ions really pair."], "caution": "Some of these results are doubtful; see the notes after them.", "structure": {"cell": {"a": 13.966, "c": 3.577}, "sites": [["V", "2a", 0, 0, 0], ["V", "8h", 0.1829, 0.1829, 0], ["V", "8i", 0.3636, 0, 0], ["O", "2b", 0, 0, 0.5], ["O", "8h", 0.0999, 0.0999, 0], ["O", "8h", 0.2938, 0.2938, 0], ["O", "8j", 0.0939, 0.5, 0], ["O", "16l", 0.093, 0.291, 0]], "relaxed_in": "r²SCAN+U (U = 1 eV on V)", "starting_structure": "a calculated one from the Materials Project"}, "values": {"magnetic_order": "ferromagnetic", "kind_of_order_is_decided_in_this_method": false, "net_moment_μB_per_formula_unit": 1.0, "magnetisation_T": 0.1, "site_moments_μB": {"V1": 0.85, "V2": [0.44, 0.41], "V3": 0.09, "O1": -0.17, "O2": -0.1, "O3": -0.09, "O5": -0.03}, "spin_polarisation_at_fermi_level_percent": 100, "whole_band_gap_of_the_insulating_spin_eV": 2.18, "list_of_orders": [{"order": "parallel spins", "energy_meV_per_magnetic_atom": 0}, {"order": "spins opposed in all of the V2–V2 pairs at 3.20 Å, none of the V1–V1 pairs at 3.58 Å and none of the V1–V2 pairs at 3.61 Å", "energy_meV_per_magnetic_atom": 6.3}, {"order": "spins opposed in half of the V2–V2 pairs at 3.20 Å, none of the V1–V1 pairs at 3.58 Å and 1/4 of the V1–V2 pairs at 3.61 Å", "energy_meV_per_magnetic_atom": 16.9}]}, "ground_state": {"method": "r²SCAN+U", "program": "dft", "energy_above_hull_meV_per_atom": 9}, "notes_on_the_results": {"notes": ["By their coarse meshes of k-points, the list's energies can be several meV off.", "Another structure of this formula, one from the Materials Project in space group C2/c, lies 8 meV per atom below the crystal.", "The magnetic order is undecided, since the lowest states are too close to rank with confidence. One of them has opposed spins and no net moment, and the values are for another. The pairs that O bridges at over 140° are V–O–V at 3.58 Å (151 to 180°) and 3.61 Å (180°).", "This is the lowest state found from 15 collinear starts. The list's distances and energies, per magnetic atom, are from rougher runs with fewer k-points, on the structure relaxed from parallel spins. With the two compared states relaxed and with the full k-points, the best other state (spins opposed in all of the V2–V2 pairs at 3.20 Å, half of V1–V1 at 3.58 Å and none of V1–V2 at 3.61 Å) lies 2.6 meV per magnetic atom higher. The gap depends on the order: in r²SCAN+U and on the same k-points, another state, with opposed spins and no net moment, has a gap of 0.62 eV. The list leaves out further states, from +21 up. The atoms that count as magnetic here are 1/3 of the V.", "The electrons with a U may settle in several states, and this is the lowest that a search found in this cell. The orbitals with a U have less symmetry than the starting structure, and the atoms were free to follow.", "The ground state's Fermi level lies about 1.1 eV above a gap of about 0.6 eV, with 3 electrons between them for every 30 atoms. It is a half-metal, with its gap in the minority spin.", "The crystal comes out as a metal with its U, which suits insulators: a U favours moments, and an order of charges or orbitals that would open a gap can be missed."]}}